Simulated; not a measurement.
{"formula": "RbSbB2O6", "space_group": "Cc", "property": "effective masses", "method": {"name": "r²SCAN without spin–orbit coupling or phonons, as the bare bands' conductivity masses, averaged over each edge's carriers at 300 K", "program": "The DFT code and BoltzTraP2 26.3.1", "known_error": "We have no test on bands as narrow as its holes', whose masses depend strongly on the functional, and whose real carriers often hop as small polarons, while in our tests the electrons' masses of 12 semiconductors were 8% off HSE06's."}, "notes": ["A carrier's mass is the harmonic mean over directions.", "The distance to the next band is the least at one k-point, among the states within 0.1 eV of the edge.", "Coordinates of k are in the reciprocal axes of the conventional cell.", "The remaining notes are on the crystal's structure and ground state.", "The gap in r²SCAN is typically 20 to 30% too narrow, by our tests."], "caution": "The crystal's structure or ground state is in some doubt; see the notes after the results.", "values": {"electron_mass_mₑ": 0.63, "electron_masses_by_direction_mₑ": {"at 14° from the normal to the ab plane": 0.53, "at 14° from a": 0.59, "along b": 0.84}, "electron_density_of_states_mass_mₑ": 0.62, "effective_density_of_conduction_states_at_300_K_per_cm3": 1.2e+19, "conduction_bottom_at": "Γ", "distance_to_the_next_conduction_band_eV": 2.61, "hole_mass_mₑ": 4.4, "hole_masses_by_direction_mₑ": {"at 10° from a": 3.2, "along b": 5.2, "at 10° from the normal to the ab plane": 5.6}, "hole_density_of_states_mass_mₑ": 4.4, "effective_density_of_valence_states_at_300_K_per_cm3": 2.4e+20, "valence_top_at": "zone-boundary point k = (1, 0, 0)", "distance_to_the_next_valence_band_eV": 0.22}, "structure": {"cell": {"a": 11.761, "b": 7.181, "c": 7.447, "beta": 125.39}, "sites": [["Rb", "4a", 0, 0.0218, 0], ["Sb", "4a", 0.0923, 0.4862, 0.8337], ["B", "4a", 0.2928, 0.1333, 0.0046], ["B", "4a", 0.3253, 0.2067, 0.5923], ["O", "4a", 0.0939, 0.4187, 0.089], ["O", "4a", 0.1935, 0.2568, 0.8624], ["O", "4a", 0.2463, 0.0513, 0.4768], ["O", "4a", 0.2699, 0.3804, 0.5375], ["O", "4a", 0.4272, 0.1828, 0.154], ["O", "4a", 0.4633, 0.1971, 0.764]], "relaxed_in": "r²SCAN", "starting_structure": "a measured one from the Crystallography Open Database"}, "ground_state": {"method": "r²SCAN", "program": "dft", "energy_above_hull_meV_per_atom": 0, "magnetic_order": "none"}, "notes_on_the_results": {"notes": ["The remaining notes are on the crystal's structure and ground state.", "Learned potentials relaxed some other structures of this formula and put them higher, and DFT didn't calculate them, so one may still be lower."]}, "run_times": {"this_property": ["r²SCAN single point with band energies, 5 runs (20 atoms, 45 k-points): from 13 s (bands at 57 k-points) to 51 s (bands at 302 k-points) on 16 vCPUs (AMD EPYC), summing to 2.8 min.", "BoltzTraP2, band interpolation and Boltzmann transport (20 atoms, 4 bands, 502 irreducible k-points): 6 s on 4 vCPUs (AMD EPYC).", "Together these used 45 vCPU-minutes."]}}